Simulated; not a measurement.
{"formula": "Y2Co14Ga3", "space_group": "R3m", "property": "orbital make-up of the electronic states", "method": {"name": "r²SCAN, with Löwdin's projections of the states", "program": "our DFT code", "known_error": "In our tests on 61 crystals, our DFT code and VASP agreed within 0.05 eV on a centre and 1 point on a share nine times in ten, but another choice of orbitals often changes a share by 10 to 60% of itself, and typically moves a centre by 0.1 eV, or by 0.3 for an early metal's d and 0.7 for a metal's p."}, "notes": ["Our DFT code projects the states on free atoms' orbitals, made orthogonal by Löwdin's method, and our own script averages over energy, so counts and shares are approximate.", "A shell's centre is the mean energy of the middle 80% of its filled states, over all its element's atoms, and its marks are the means around their 10% and 90% points. Its count includes its share of the bonds, so a formally empty shell has one too.", "Energies are from the Fermi level, and states are counted down to −12 eV, or −17 for Y 4d, Ga 4s and Ga 4p. A shell may have gaps between its marks, so its centre is a mean and needn't be a level. Weight in a distant band can pull a mark far out, and the centre too.", "Densities of states are of both spins, and are converged to about 5%, except beside narrow peaks and in dips. Those at the Fermi level are averaged over about 0.1 eV, so beside a steep edge they take in its tail.", "The rest of the states lies in shells that aren't named, such as most elements' outer s, or in no orbital, as between the atoms. Most metals' empty p shells aren't projected on, so their neighbours' counts and shares take in part of that weight.", "The d shell of Y is wide enough to take in part of the neighbours' states, so its weight in the filled states and at the Fermi level can be too high.", "The remaining notes are on the crystal's structure and ground state.", "r²SCAN puts the magnetic metals Cr, Fe and Co too low in energy beside many of their compounds, so one that has been made can seem unstable, most of all where that element is among its competing phases.", "r²SCAN can give a metal moments that are too large, or that the real one lacks, and can choose the wrong order."], "structure": {"cell": {"a": 8.403, "c": 12.24}, "sites": [["Y", "3a", 0, 0, 0], ["Y", "3a", 0, 0, 0.3238], ["Co", "3a", 0, 0, 0.5632], ["Co", "3a", 0, 0, 0.7523], ["Co", "9b", 0.1647, 0.8353, 0.4921], ["Co", "9b", 0.173, 0.827, 0.1491], ["Co", "18c", 0.048, 0.3787, 0.3263], ["Ga", "9b", 0.1692, 0.8308, 0.84]], "relaxed_in": "r²SCAN", "starting_structure": "a guess, made by putting other elements into another crystal's structure, and relaxing or resizing it with learned potentials"}, "values": {"filled_shells": {"Y 4d": {"electrons_per_atom": 2.3, "centre_eV": -2.71, "lower_mark_eV": -6.4, "upper_mark_eV": -0.5}, "Co 3d": {"electrons_per_atom": 7.8, "centre_eV": -2.8, "lower_mark_eV": -4.7, "upper_mark_eV": -0.9}, "Ga 4s": {"electrons_per_atom": 1.3, "centre_eV": -7.5, "lower_mark_eV": -9.3, "upper_mark_eV": -3.0}, "Ga 4p": {"electrons_per_atom": 2.7, "centre_eV": -3.57, "lower_mark_eV": -6.3, "upper_mark_eV": -0.9}}, "states_at_the_fermi_level_per_eV_per_atom": 0.69, "mean_states_per_eV_per_atom_in_ranges_from_the_fermi_level": {"−1.5 to 0 eV": 0.81, "−0.3 to 0 eV": 0.69, "0 to 0.3 eV": 0.95, "0 to 1.5 eV": 0.98}, "shares_at_the_fermi_level_percent": {"Co 3d": 74, "Ga 4p": 9, "Y 4d": 7, "Ga 4s": 1, "the rest": 10}, "states_at_the_fermi_level_per_eV_per_atom_of_its_element": {"Y 4d": 0.46, "Co 3d": 0.69, "Ga 4s": 0.038, "Ga 4p": 0.38}}, "ground_state": {"method": "r²SCAN", "program": "our DFT code", "energy_above_hull_meV_per_atom": 40, "magnetic_order": "ferromagnetic"}, "notes_on_the_results": {"notes": ["Within 1.5 eV of the Fermi level the density of states, per eV and atom and averaged over about 0.1 eV, is highest (1.40) at +0.80 eV. It stays above half of that from +0.03 to +1.18 eV. Within 1.5 eV of the Fermi level it is lowest (0.55) at +1.40 eV."]}, "run_times": {"this_property": ["Our DFT code, r²SCAN single point with density of states (19 atoms, 6×6×6 k-mesh, 11×11×11 k-mesh for the density of states, spin-polarised): 3.6 min on 16 vCPUs (AMD EPYC)."]}}